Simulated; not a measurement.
{"formula": "GaAl3O6", "space_group": "R-3", "property": "point defect", "of": {"defect": "interstitial Ga"}, "method": {"name": "r²SCAN supercell at one k-point, searched from several starting structures in PBEsol, corrected for its size, and set against HSE06's band edges", "program": "VASP 6.6.1, with our DFT code for the band edges and the permittivity, and pydefect 0.10.1 for the correction", "known_error": "This sort of defect wasn't checked systematically, but donors' levels deeper than 0.1 eV were 0.4 eV from measured ones on average, and anion vacancies' 0.6 eV; formation energies were 0.5 eV off for Schottky and Frenkel pairs, nearly all in halides, and a like calculation of neutral oxygen vacancies was 0.8 eV off."}, "notes": ["Charges from +3 to +1 were calculated, in a supercell of 80 atoms whose images lie 9.6 Å apart. There, at one mean-value k-point, away from Γ, VASP relaxed 17 defect structures with PBEsol, and then, with r²SCAN, the best at each charge that the defect held. A relaxation stops, often at its first step in the second functional, once it is predicted to gain under 4 meV more in the first or 8 meV in the second, and that gain is counted. One that runs out of steps may have up to 50 meV left. The size correction (after Kumagai and Oba) uses a static permittivity of 10.0 to 12.8 by axis.", "The remaining notes are on the crystal's structure and ground state.", "The gap in r²SCAN is typically 20 to 30% too narrow, by our tests."], "caution": "Some of these results are doubtful; see the notes after them.", "structure": {"cell": {"a": 4.816, "c": 26.233}, "sites": [["Ga", "6c", 0, 0, 0.0722], ["Al", "6c", 0, 0, 0.1751], ["Al", "6c", 0, 0, 0.3246], ["Al", "6c", 0, 0, 0.4272], ["O", "18f", 0.0011, 0.3114, 0.1259], ["O", "18f", 0.0115, 0.7051, 0.3746]], "relaxed_in": "r²SCAN", "starting_structure": "an ordered model of a disordered alloy, made by putting other elements into a structure from the Materials Project or the Crystallography Open Database and relaxing it with the learned potential PET-OMat"}, "values": {"host_band_gap_eV": 6.88, "stable_charges": null, "transition_levels": [{"charges": "+3/+1", "above_valence_band_eV": null, "below_conduction_band_eV": null}], "formation_energy_with_fermi_level_at_valence_band_top_eV": {"+3": -6.37, "+2": -0.55, "+1": 4.55}, "formation_energy_with_fermi_level_in_mid_gap_eV": 3.96, "growth_for_these_energies": {"favours_the_defect": "most", "chemical_potentials_from_elements_at_0_K_eV": {"Ga": -0.18}, "in_equilibrium_with": ["the phases into which the crystal would decompose, in its place", "solid Al₂O₃ from the Materials Project", "solid GaO from our own calculations"]}, "opposite_growth": {"chemical_potentials_from_elements_at_0_K_eV": {"Ga": -3.57}, "in_equilibrium_with": ["the phases into which the crystal would decompose, in its place", "O₂ gas at 1000 K and 1 bar", "solid Al₂O₃ from the Materials Project"], "adds_to_formation_energy_eV": 3.39}}, "ground_state": {"method": "r²SCAN", "program": "our DFT code", "energy_above_hull_meV_per_atom": 13, "magnetic_order": "none"}, "notes_on_the_results": {"notes": ["Aligned by the mean electrostatic potential, HSE06's valence-band top lies 0.87 eV below r²SCAN's, and its conduction-band bottom 0.18 eV above r²SCAN's, whose gap is 5.83 eV with the supercell's settings. Unless it is said below, a deep level stays put while those edges move, so its depth changes by that edge's shift.", "At a charge of +3, it has 5 O at 1.84 to 2.06 Å, and one Al atom has moved 2.8 Å away from it. At a charge of +1, it has 3 O at 1.93 Å and 1 Al at 2.17 Å, and one Al atom has moved 1.6 Å away from it.", "These energies put the crystal 13 meV per atom above its competing phases of other formulas, which is within the functional's error, so it is taken as level with them, which narrows the chemical potentials' range or fixes them. From its element at 0 K, whatever else that would form, it costs 0.18 eV less.", "No run was made at a negative charge, since the search stops where PBEsol shows no level of the defect's own for more electrons, so such a state isn't ruled out. No search was made for a distortion that traps its electron on the host's atoms, and one so light is taken to stay free. At charges of +3 and +1, eight of the structures began with this Ga exchanged with a nearby Al. Low-lying results were relaxed at neighbouring charges too. The promising ones were relaxed with r²SCAN too, and were to count only where they lay over 0.05 eV below the best other structure. In VASP's runs with r²SCAN, those led to a lower structure than the rest of the search did, by 0.61 eV at +3, 0.84 eV at +2 and 0.62 eV at +1. At +3, +2 and +1 this Ga has taken the place of one Al, and lies 0.13 to 0.54 Å from that site. So the defect is there really Ga on Al's site, with an interstitial Al 2.17 to 2.91 Å away. At +3 that Al has 6 O at 1.87 Å. No barrier between the forms was calculated, so a higher one may persist, with other levels. With a shallow or a trapped carrier, the defect keeps the form that it has at the charge which binds that carrier. Once this Ga has the site of one Al, and that atom lies about 3.2 Å away or more, the two are taken as separate defects, and aren't counted here. Those may together cost less.", "Where this defect's charge is +3, +2 or +1, an atom has left its site, or a carrier lies some way off, so the defect has no clear centre. The size correction's point charge is then put at whichever of several places, among the defect's parts, makes the correction largest. One point charge describes so extended a defect only roughly, so those energies and their levels are less sure.", "No charge more negative than +1 was calculated. The defect may rearrange again to take more carriers, so which of those are stable isn't known.", "These numbers aren't settled, and are only for information. With the Fermi level at the valence-band top, the formation energy came out at 11.38 eV at a charge of 0.", "O₂ is taken as no richer than at 1000 K and 1 bar, and all else is at 0 K. With the Fermi level less than 2.12 eV above the valence-band top its energy is below zero, so it would form until it had pushed the Fermi level back.", "The size correction reaches 2.3 eV, so the energy at a charge of +3 is less sure. Each charge's spin was chosen in PBEsol, at a k-point that splits degenerate levels, so a higher one may be the true one. Only its likeliest places were calculated, so a lower one may have been missed. Only the nearest neighbours are listed, so longer bonds may be left out. HSE06 often makes so wide a gap too narrow, by a few tenths of an eV or, in the widest, by over 2 eV, so levels may lie further from one edge or both than is given, and one just inside the true gap may be missed. The edges' error also passes into the formation energies of charged states, and of those with a shallow or localised carrier.", "At some charges this defect may be lower with a carrier that traps itself beside it, since such a trap wasn't sought at every charge. So the values that this is likeliest to change aren't given, and the others are for the structures that were found."]}, "run_times": {"this_property": ["Our DFT code, r²SCAN single point (20 atoms, 50 k-points): 4 s on 4 vCPUs (AMD EPYC 9R45).", "Our DFT code, HSE06 single point with band energies (20 atoms, 32 k-points, bands at 1 k-point): 32 s on 16 vCPUs (AMD EPYC).", "Our DFT code, r²SCAN single point with band energies (20 atoms, 108 k-points, bands at 4 k-points): 10 s on 4 vCPUs (AMD EPYC).", "Our DFT code, r²SCAN DFPT Γ-point phonons, permittivity and Born charges with their ground state (20 atoms, 50 k-points, 50-point k-mesh for the density and further k-points of its own for the field's response): 23 s on 16 vCPUs (AMD EPYC).", "pydefect, finite-size charge corrections, 25 runs: 2 to 4 s each on 4 vCPUs, summing to 69 s.", "Its runs, timed or not, include those on the perfect crystal, and any on an element, but not those behind its hull of competing phases."]}}